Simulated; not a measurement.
{"formula": "Ga4AlSb5", "space_group": "R3m", "property": "point defect", "of": {"defect": "interstitial H"}, "method": {"name": "DD-RSH-CAM supercell at one k-point, with the atoms held where r²SCAN+rVV10 left them after a search in PBEsol, and corrected for its size", "program": "Our DFT code for the hybrid's energies, with VASP 6.6.1 for the search and the defect's orbitals, our DFT code for the band gap and the permittivities, and pydefect 0.10.1 for the correction", "known_error": "Hydrogen's levels were 0.13 eV from measured ones on average in eight semiconductors. Those checks against measurement, and any on this hybrid's levels in the notes, took its energies from VASP, and weren't repeated with our DFT code's, which are used here."}, "notes": ["Charges from +1 to −1 were calculated, in a supercell of 70 atoms whose images lie 11.4 Å apart. There, at one mean-value k-point, away from Γ, VASP relaxed twelve defect structures with PBEsol, and then, with r²SCAN+rVV10, the best at each charge that the defect held. A relaxation stops, often at its first step in the second functional, once it is predicted to gain under 4 meV more in the first or 8 meV in the second, and that gain is counted. One that runs out of steps may have up to 50 meV left. The size correction (after Kumagai and Oba) uses a static permittivity of 15.0 to 15.2 by axis.", "Only its likeliest places were calculated, so a lower one may have been missed. Only the nearest neighbours are listed, so longer bonds may be left out.", "The remaining notes are on the crystal's structure and ground state.", "Without spin–orbit coupling, a narrow gap in r²SCAN+rVV10 of a compound of Sb, Te, Hg or Tl can be too wide as well as too narrow.", "With spin–orbit coupling a gap in r²SCAN+rVV10 is usually too narrow, so it needn't be nearer the real one than the gap without."], "structure": {"cell": {"a": 4.325, "c": 52.961}, "sites": [["Ga", "3a", 0, 0, 0], ["Ga", "3a", 0, 0, 0.2004], ["Ga", "3a", 0, 0, 0.3998], ["Ga", "3a", 0, 0, 0.6002], ["Al", "3a", 0, 0, 0.8], ["Sb", "3a", 0, 0, 0.0499], ["Sb", "3a", 0, 0, 0.2503], ["Sb", "3a", 0, 0, 0.4498], ["Sb", "3a", 0, 0, 0.6501], ["Sb", "3a", 0, 0, 0.8504]], "relaxed_in": "r²SCAN+rVV10", "starting_structure": "a guess, made by putting other elements into another crystal's structure, and relaxing or resizing it with learned potentials"}, "values": {"host_band_gap_eV": 1.07, "stable_charges": [1, -1], "transition_levels": [{"charges": "+1/-1", "above_valence_band_eV": 0.32, "below_conduction_band_eV": 0.75}]}, "ground_state": {"method": "r²SCAN+rVV10", "program": "our DFT code", "energy_above_hull_meV_per_atom": 1, "magnetic_order": "none"}, "notes_on_the_results": {"notes": ["VASP then ran DD-RSH-CAM on two of the defect's structures and on the perfect cell, with the atoms held. Those are the states that were stable in r²SCAN or might become so, and the hybrid hasn't tested any other charge. The valence-band top is the perfect cell's highest level, moved by r²SCAN's step from its k-point to the true top, and the gap of 1.1 eV is DD-RSH-CAM's by our DFT code. These values leave out spin–orbit coupling, which narrows the ground state's gap by 0.21 eV. DD-RSH-CAM's share of exact exchange falls from 100% at short range to 7% at long range, which is the inverse of the crystal's electronic permittivity, and is half way between at 0.4 Å. Our DFT code then ran each of VASP's DD-RSH-CAM supercells again, with its own PAW files, starting from VASP's spins, and sought no other spin. The hybrid's energies and forces, the potentials for its size corrections and the perfect cell's levels are all our DFT code's. VASP's runs give only the shapes and heights of the defect's orbitals, which decide whether a state counts, and the atoms' shares of the spin.", "As the Fermi level rises through the gap, the defect's charge goes from +1 to −1. (+1/−1) lies 0.32 eV above the valence-band top and 0.75 eV below the conduction-band bottom. It takes more than one electron at once (negative U), and there the charge 0 lies 0.30 eV higher by a hydrogen-like estimate.", "Counting from the valence-band top, the study from r²SCAN+rVV10's energies, in HSE06's gap of 1.0 eV, has (+1/−1) at 0.28 eV. That puts (+1/−1) 0.69 eV below HSE06's conduction-band bottom.", "At a charge of +1, it has 1 Al at 1.75 Å and 1 Sb at 1.75 Å. At a charge of −1, it has 2 Al at 1.84 Å."]}, "run_times": {"this_property": ["Our DFT code, r²SCAN DFPT permittivity and Born charges with their ground state (10 atoms, 169 k-points, further k-points of its own for the field's response): 2.5 min on 16 vCPUs (AMD EPYC).", "Our DFT code, RPA@r²SCAN dielectric matrix at one q-point with its ground state (10 atoms, 4 k-points, 1,193 empty bands, 150 eV screening cutoff): 26 s on 16 vCPUs (AMD EPYC).", "Our DFT code, DD-RSH-CAM single point (10 atoms, 64 k-points): 78 s on 16 vCPUs (AMD EPYC).", "Our DFT code, DD-RSH-CAM's screened stand-in single point with band energies (10 atoms, 64 k-points, bands at 2 k-points): 2.0 min on 16 vCPUs (AMD EPYC).", "Our DFT code, r²SCAN single point, 2 runs (10 atoms): 9 s (49 k-points) and 15 s (169 k-points) on 4 vCPUs (AMD EPYC).", "Our DFT code, r²SCAN single point with band energies, 3 runs (10 atoms, 100 k-points): from 14 s (bands at 7 k-points) to 27 s (bands at 55 k-points) on 4 vCPUs (AMD EPYC), summing to 57 s.", "Our DFT code, HSE06 single point with band energies (10 atoms, 64 k-points, bands at 2 k-points): 2.0 min on 16 vCPUs (AMD EPYC).", "Our DFT code, r²SCAN DFPT Γ-point phonons, permittivity and Born charges with their ground state (10 atoms, 169 k-points, further k-points of its own for the field's response): 4.4 min on 16 vCPUs (AMD EPYC).", "pydefect, finite-size charge corrections, 14 runs: 2 to 3 s each on 4 vCPUs (AMD EPYC), summing to 31 s.", "pydefect, finite-size charge corrections, 2 runs: 3 to 5 s each on 16 vCPUs (AMD EPYC).", "Our DFT code, DD-RSH-CAM single point of a supercell, 3 runs (1 k-point): from 1.8 min (70 atoms) to 3.1 min (71 atoms) on 16 vCPUs (Intel Xeon), summing to 7.2 min.", "Its runs, timed or not, include those on the perfect crystal, and the semilocal search for the defect's structures."]}}